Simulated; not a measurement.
{"formula": "C5H6OS", "space_group": "P2_1/c", "property": "Bader charges", "method": {"name": "r²SCAN+rVV10, with Bader's analysis of the density", "program": "our DFT code", "known_error": "In our tests on over 100 crystals, our DFT code's and VASP's mean charges of an element differed by 0.01 e in the median, and by about 0.3 e at most, in perchlorates, where our DFT code's match a calculation with all the electrons."}, "notes": ["Sites are numbered by element in the order of the structure's list, and are given only where an element's atoms differ by 0.05 e or more.", "A Bader charge is not an oxidation state: in a salt it's usually smaller, and in an alloy it also counts how the atoms share the space.", "Our own script averages the atoms' charges, and gives any maximum of the density on a bond between two like atoms of a non-metal or metalloid to those atoms.", "The remaining notes are on the crystal's structure and ground state.", "In a crystal of molecules, the gap in r²SCAN+rVV10 was typically 35 to 45% narrower than by G₀W₀ in our tests."], "values": {"mean_charges_e": {"C": 0.1, "H": 0.07, "O": -1.16, "S": 0.24}, "charges_of_unlike_sites_e": {"C1": -0.01, "C2": -0.28, "C3": -0.01, "C4": 0.37, "C5": 0.44, "H1": 0.07, "H2": 0.11, "H3": 0.08, "H4": 0.04, "H5": 0.05, "H6": 0.06}, "mean_basin_volumes_Å3": {"C": 10.7, "H": 6.5, "O": 13.6, "S": 23.9}}, "structure": {"cell": {"a": 10.909, "b": 7.435, "c": 6.706, "beta": 105.86}, "sites": [["C", "4e", 0.086, -0.0029, 0.3036], ["C", "4e", 0.1363, 0.1185, 0.1951], ["C", "4e", 0.1763, 0.572, 0.9827], ["C", "4e", 0.295, 0.0007, 0.5053], ["C", "4e", 0.3974, 0.6468, 0.3118], ["H", "4e", -0.0133, 0.5419, 0.7586], ["H", "4e", 0.0901, 0.1921, 0.056], ["H", "4e", 0.1546, 0.6704, 0.087], ["H", "4e", 0.331, 0.5924, 0.3927], ["H", "4e", 0.3656, 0.7201, 0.75], ["H", "4e", 0.4929, 0.6559, 0.4161], ["O", "4e", 0.4061, 0.5282, 0.1483], ["S", "4e", 0.2964, 0.152, 0.3094]], "relaxed_in": "r²SCAN+rVV10", "starting_structure": "a measured one from the Crystallography Open Database"}, "ground_state": {"method": "r²SCAN+rVV10", "program": "our DFT code", "energy_above_hull_meV_per_atom": 238, "magnetic_order": "none"}, "notes_on_the_results": {"notes": ["The remaining notes are on the crystal's structure and ground state.", "Its volume ends 5% smaller than in the measured structure from which it began. The calculation leaves out thermal and zero-point expansion."]}, "run_times": {"this_property": ["Our DFT code, r²SCAN+rVV10 single point with Bader charges (52 atoms, 72 k-points): 31 s on 16 vCPUs (Intel Xeon)."]}}